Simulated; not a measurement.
{"formula": "LaNbSi", "space_group": "I4/mmm", "property": "electric field gradients and quadrupole couplings", "method": {"name": "r²SCAN", "program": "dft", "known_error": "These runs use the DFT code's usual PAW data, as the ground state did."}, "notes": ["The gradients are for atoms at rest. Vzz is the tensor's principal value of largest size. A coupling is the size of eQVzz/h, for the isotope's tabulated quadrupole moment Q (Stone, IAEA, INDC(NDS)-0833, 2021)."], "caution": "Some of these results are doubtful; see the notes after them.", "structure": {"cell": {"a": 4.054, "c": 16.979}, "sites": [["La", "4e", 0, 0, 0.1745], ["Nb", "4c", 0, 0.5, 0], ["Si", "4e", 0, 0, 0.3912]], "relaxed_in": "r²SCAN", "starting_structure": "a calculated one from the Alexandria database"}, "values": {"sites": {"La": {"Vzz_1e21_V_per_m2": -3.32, "asymmetry": 0.47, "isotope": "139La", "quadrupole_coupling_size_MHz": 16.5, "highest_NQR_line_MHz": 3.46}, "Nb": {"Vzz_1e21_V_per_m2": 4.82, "asymmetry": 0.79, "Vzz_axis": "at right angles to c", "isotope": "93Nb", "quadrupole_coupling_size_MHz": 37.3, "highest_NQR_line_MHz": 5.89}, "Si": {"Vzz_1e21_V_per_m2": -0.09, "asymmetry": 0.73}}}, "ground_state": {"method": "r²SCAN", "program": "dft", "energy_above_hull_meV_per_atom": 67, "magnetic_order": "antiferromagnetic"}, "notes_on_the_results": {"notes": ["At La and Si, a coarser mesh of k-points may change the gradient by up to a quarter, or by 0.04 × 10²¹ V/m² where it is small.", "The gradients are those of the magnetic state, whose order, uneven filling of the orbitals or slight distortion can give a site a gradient or an asymmetry that the structure's symmetry forbids. Where it makes a site's atoms differ, the largest is given. Vzz runs from +4.39 to +4.82 at Nb. An NQR line leaves out the hyperfine field of that order, which would split it.", "The remaining notes are on the crystal's structure and ground state.", "Another structure of this formula, one from Alexandria in space group P4/nmm, lies 42 meV per atom below the crystal.", "Only some starts reach its moments, and DFT often gives such a metal moments that the real one lacks, so this one's may not be real.", "In its magnetic order, a distortion strains the crystal by up to 0.5%, which is averaged out in the structure that is given."]}, "run_times": {"this_property": ["r²SCAN single point with electric field gradients (12 atoms, 756 k-points, spin-polarised): 7.7 min on 16 vCPUs (Intel Xeon).", "r²SCAN single point with electric field gradients on a coarser k-mesh as a check (12 atoms, 288 k-points, spin-polarised): 4.5 min on 4 vCPUs (Intel Xeon).", "Together these used 2.3 vCPU-hours."]}}